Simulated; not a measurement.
{"formula": "NH3BH3", "space_group": "Pmn2_1", "property": "refractive index and optical absorption", "method": {"name": "r²SCAN+rVV10 by independent particles, moved to HSE06's gap, without excitons, local fields, phonons or spin–orbit coupling", "program": "dft", "known_error": "In our tests on three crystals of molecules or rare-gas atoms the refractive index was 6 to 9% too high, partly because their relaxed cells are denser than the measured ones."}, "notes": ["The onsets rest on HSE06's gap, which is too narrow in such crystals, and leave out excitons, which lower a real edge and so take back much of that error, or reverse it. In our two tests, that gap lay 0.3 and 0.4 eV above the measured edge of absorption.", "The remaining notes are on the crystal's structure and ground state.", "In a crystal of molecules, the gap in r²SCAN+rVV10 was typically 35 to 45% narrower than by G₀W₀ in our tests."], "structure": {"cell": {"a": 5.518, "b": 4.501, "c": 4.902}, "sites": [["N", "2a", 0, 0.2482, 0], ["H", "2a", 0, 0.4724, 0.0273], ["H", "2a", 0, 0.8873, 0.6728], ["H", "4b", 0.1494, 0.1674, 0.0984], ["H", "4b", 0.1812, 0.2605, 0.5809], ["B", "2a", 0, 0.1587, 0.687]], "relaxed_in": "r²SCAN+rVV10", "starting_structure": "a measured one from the Crystallography Open Database"}, "values": {"refractive_index_at_long_wavelengths": 1.54, "electronic_permittivity": 2.37, "refractive_index_at_589_nm": 1.55, "refractive_index_at_589_nm_by_polarisation": {"along a": 1.58, "along b": 1.56, "along c": 1.52}, "birefringence_at_long_wavelengths": 0.061, "birefringence_at_589_nm": 0.065, "abbe_number": 57, "onset_of_direct_absorption_at_1_per_μm_eV": 7.7, "onset_above_band_gap_eV": 0.28, "onset_of_direct_absorption_at_10_per_μm_eV": 8.11, "direct_absorption_at_589_nm_per_μm": 0, "efficiency_of_an_ideal_solar_cell_0.5_μm_thick_by_direct_absorption_percent": 0.0}, "ground_state": {"method": "r²SCAN+rVV10", "program": "dft", "energy_above_hull_meV_per_atom": 48, "magnetic_order": "none"}, "notes_on_the_results": {"notes": ["Every transition is moved up by 0.98 eV, which makes the least direct gap 7.65 eV, as in HSE06. The band gap in HSE06 is 7.43 eV, and without phonons nothing is absorbed between the two.", "The transition across r²SCAN+rVV10's least direct gap, at Γ, is weak: its Kane energy 2|p|²/m is 0.24 eV, as a mean over polarisations (0.00 along a, 0.00 along b and 0.71 along c). The first transition at that point whose mean Kane energy is 1 eV or more lies 0.52 eV higher.", "Some polarisation reaches 1 per μm at 7.66 eV, and at 7.83 eV all of them do, a spread of 0.17 eV. By axis, it is first reached at 7.82 eV along a, 7.83 eV along b and 7.66 eV along c.", "Up to 15 eV, the mean ε₂, smoothed by 0.1 eV, has peaks of 3.6 at 9.6 eV and 3.3 at 10.7 eV.", "The remaining notes are on the crystal's structure and ground state.", "Its volume ends 7% smaller and its cell's b ends 8% shorter than in the measured structure from which it began. The calculation leaves out thermal and zero-point expansion."]}, "run_times": {"this_property": ["HSE06 single point with band energies (16 atoms, 54 k-points, bands at 6 k-points): 10 s on 16 vCPUs (AMD EPYC).", "r²SCAN+rVV10 single point with independent-particle optics (16 atoms, 150 k-points, 75-point k-mesh for the optics, 52 bands, k·p interpolation between the k-points): 23 s on 4 vCPUs (AMD EPYC).", "r²SCAN+rVV10 single point with independent-particle optics (16 atoms, 150 k-points, 1 k-point for the optics, 28 empty bands): 13 s on 4 vCPUs (AMD EPYC).", "Together these used 5.1 vCPU-minutes."]}}